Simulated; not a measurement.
{"formula": "C4H6N6O5", "space_group": "P2_1", "property": "band gap", "method": {"name": "HSE06, without phonons or spin–orbit coupling, but for the values that name the coupling", "program": "dft", "known_error": ""}, "notes": ["Coordinates of k are in the reciprocal axes of the conventional cell."], "values": {"band_gap_eV": 3.35, "gap_type": "direct", "valence_top_at": "zone-boundary point k = (0.5, 0, 0)", "conduction_bottom_at": "zone-boundary point k = (0.5, 0, 0)", "least_direct_gap_eV": 3.35, "band_gap_with_spin_orbit_eV": 3.35}, "structure": {"cell": {"a": 6.523, "b": 5.379, "c": 11.363, "beta": 96.71}, "sites": [["C", "2a", 0.029, 0, 0.1525], ["C", "2a", 0.0387, 0.8809, 0.7229], ["C", "2a", 0.2543, 0.7143, 0.8992], ["C", "2a", 0.3465, 0.994, 0.6125], ["H", "2a", 0.1191, 0.3637, 0.3184], ["H", "2a", 0.0695, 0.07, 0.753], ["H", "2a", 0.3055, 0.0797, 0.526], ["H", "2a", 0.3695, 0.4223, 0.0158], ["H", "2a", 0.3658, 0.1339, 0.6818], ["H", "2a", 0.4897, 0.8916, 0.6123], ["O", "2a", 0.0193, 0.4708, 0.6038], ["O", "2a", 0.2659, 0.577, 0.4991], ["O", "2a", 0.2866, 0.7163, 0.1905], ["O", "2a", 0.3455, 0.0999, 0.2461], ["O", "2a", 0.3862, 0.8768, 0.9063], ["N", "2a", 0.0765, 0.3614, 0.9264], ["N", "2a", 0.0673, 0.7176, 0.8259], ["N", "2a", 0.1554, 0.615, 0.5773], ["N", "2a", 0.185, 0.8257, 0.6407], ["N", "2a", 0.2349, 0.9332, 0.2003], ["N", "2a", 0.2515, 0.4905, 0.9564]], "relaxed_in": "r²SCAN+rVV10", "starting_structure": "a measured one from the Crystallography Open Database"}, "ground_state": {"method": "r²SCAN+rVV10", "program": "dft", "energy_above_hull_meV_per_atom": 520, "band_gap_eV": 2.39, "magnetic_order": "none"}, "notes_on_the_results": {"notes": ["The conduction bands are as low at Γ, to within 0.01 eV.", "Spin–orbit coupling doesn't change the gap in r²SCAN on this structure, and so is taken not to change HSE06's.", "The remaining notes are on the crystal's structure and ground state.", "Its volume ends 6% smaller than in the measured structure from which it began. The calculation leaves out thermal and zero-point expansion."]}, "run_times": {"this_property": ["HSE06 single point with band energies (42 atoms, 24 k-points, bands at 4 k-points): 63 s on 16 vCPUs (Intel Xeon).", "r²SCAN single point (42 atoms, 24 k-points): 13 s on 4 vCPUs (AMD EPYC).", "r²SCAN single point (42 atoms, 108 k-points): 14 s on 16 vCPUs (AMD EPYC).", "r²SCAN single point with band energies, 2 runs (42 atoms, 24 k-points): 9 s (bands at 15 k-points) and 31 s (bands at 69 k-points) on 16 vCPUs.", "r²SCAN+SOC single point with band energies (42 atoms, 24 k-points, with a search for the band edges over many further k-points): 2.0 min on 16 vCPUs (Intel Xeon).", "Together these used 64 vCPU-minutes.", "Of these, the runs added for a study of the band edges with spin–orbit coupling (methods run: r²SCAN, r²SCAN+SOC) used 47 vCPU-minutes.", "A calculation may also rest on runs that weren't added for it."]}}